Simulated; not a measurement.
{"formula": "CoSe", "space_group": "P4/nmm", "property": "phonon-limited electrical resistivity", "method": {"name": "An attempt at harmonic phonons and their coupling to each spin's electrons by linear response in PBEsol, without spin–orbit coupling", "program": "dft", "known_error": "It leaves out magnons and disorder of the spins, and in our tests it gave 0.24 to 0.79 times the measured resistivities of seven magnets that are ordered at 300 K, and Fe's current a polarisation of 21%, against 77% measured in a film (arXiv:2412.20531)."}, "notes": ["It's in PBEsol since we don't run r²SCAN's linear response on magnets.", "The remaining notes are on the crystal's structure and ground state.", "Without a U, r²SCAN+rVV10 can turn an insulating sulfide or selenide with moments into a metal, as r²SCAN did GaV₄S₈ in our tests, though most such metals had no gap in HSE06 either.", "r²SCAN+rVV10 can give a metal moments that are too large, or that the real one lacks, and can choose the wrong order.", "r²SCAN puts the magnetic metals Cr, Fe and Co too low in energy beside many of their compounds, so this crystal's energy above the hull may be too high."], "caution": "The crystal's structure or ground state is in some doubt; see the notes after the results.", "structure": {"origin_choice": 2, "cell": {"a": 3.672, "c": 5.452}, "sites": [["Co", "2a", 0.75, 0.25, 0], ["Se", "2c", 0.25, 0.25, 0.2668]], "relaxed_in": "r²SCAN+rVV10", "starting_structure": "a calculated one from the Open Quantum Materials Database"}, "values": {"resistivity_300K_microohm_cm": null}, "ground_state": {"method": "r²SCAN+rVV10", "program": "dft", "energy_above_hull_meV_per_atom": 106, "magnetic_order": "antiferromagnetic"}, "notes_on_the_results": {"notes": ["No value is given. PBEsol loses its moments, so the response would be of another state than the ground state's. Either state may be the real one.", "The remaining notes are on the crystal's structure and ground state.", "Another structure of this formula, one built by analogy with a form of MnSe, in space group F-43m, lies 73 meV per atom below the crystal.", "Another structure of this formula, one from the Materials Project in space group P6_3/mmc, lies 39 meV per atom below the crystal."]}, "run_times": {"this_property": ["PBEsol single point (8 atoms, 72 k-points, spin-polarised): 7 s on 4 vCPUs (AMD EPYC).", "PBEsol relaxation, 2 runs (8 atoms): 15 s (600 k-points, 5 steps) and 25 s (245 k-points, 8 steps) on 4 vCPUs.", "PBEsol relaxation (8 atoms, 600 k-points, spin-polarised, 2 steps): 10 s on 16 vCPUs (AMD EPYC).", "Together these used 5.8 vCPU-minutes."]}}